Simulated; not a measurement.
{"formula": "BaCuGe2", "space_group": "R-3m", "property": "electric field gradients and quadrupole couplings", "method": {"name": "r²SCAN", "program": "dft", "known_error": "In our tests on 74 crystals, 83 quadrupole couplings of various elements lay typically 10% from the measured ones, and within 25% four times in five, though small ones can be far off."}, "notes": ["The gradients are for atoms at rest. Vzz is the tensor's principal value of largest size. A coupling is the size of eQVzz/h, for the isotope's tabulated quadrupole moment Q (Stone, IAEA, INDC(NDS)-0833, 2021)."], "caution": "Some of these results are doubtful; see the notes after them.", "structure": {"cell": {"a": 4.146, "c": 18.453}, "sites": [["Ba", "3a", 0, 0, 0], ["Cu", "3b", 0, 0, 0.5], ["Ge", "6c", 0, 0, 0.2097]], "relaxed_in": "r²SCAN", "starting_structure": "a calculated one from the Alexandria database"}, "values": {"sites": {"Ba": {"Vzz_1e21_V_per_m2": -2.98, "asymmetry": 0.0, "isotope": "137Ba", "quadrupole_coupling_size_MHz": 17.0, "highest_NQR_line_MHz": 8.5}, "Cu": {"Vzz_1e21_V_per_m2": -1.59, "asymmetry": 0.0, "Vzz_axis": "along c", "isotope": "63Cu", "quadrupole_coupling_size_MHz": 8.48, "highest_NQR_line_MHz": 4.24}, "Ge": {"Vzz_1e21_V_per_m2": -0.31, "asymmetry": 0.0, "isotope": "73Ge", "quadrupole_coupling_size_MHz": 1.45, "highest_NQR_line_MHz": 0.241}}}, "ground_state": {"method": "r²SCAN", "program": "dft", "energy_above_hull_meV_per_atom": 106, "magnetic_order": "none"}, "notes_on_the_results": {"notes": ["By Löwdin's projections, Cu's d orbitals hold 9.67 electrons, and dxy + dx²−y² − (dxz + dyz)/2 − dz² is −0.10, with z along the axis of Vzz. These counts move charge from anions to cations, so they compare only between sites with like neighbours, and to about 0.03 electron. A positive imbalance makes Vzz more positive, but uneven p orbitals, which aren't counted, often outweigh it.", "At Ba and Ge, a coarser mesh of k-points may change the gradient by up to a quarter, or by 0.04 × 10²¹ V/m² where it is small.", "The remaining notes are on the crystal's structure and ground state.", "Another structure of this formula, one built by analogy with a form of BaCuSn₂, in space group Cmcm, lies 53 meV per atom below the crystal."]}, "run_times": {"this_property": ["r²SCAN single point with electric field gradients, 2 runs (4 atoms): 10 s (5,324 k-points) and 26 s (12,544 k-points) on 16 vCPUs (Intel Xeon).", "r²SCAN single point (4 atoms, 2,560 k-points): 17 s on 4 vCPUs (AMD EPYC).", "Together these used 11 vCPU-minutes."]}}